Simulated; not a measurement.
{"material": "amorphous SiO₂/largely crystalline HfO₂ with an oxide layer of 75% Pa and 25% Ga", "family": "dipole layers between amorphous silica and largely crystalline hafnia", "design": {"dopant": "Pa", "codopant": "Ga", "share": 25}, "added_cations_1e14_per_cm2": {"Ga": 1.81, "Pa": 5.44}, "method": "Learned potentials made this structure. NEP89 quenched the two films, and PET-MAD relaxed them, and then, with every mass set to 25 u, melted the middle of the stack at 5000 K, held it at 3200 K for 4.5 ps, cooled it to 1400 K in 9 ps and then to 100 K, and relaxed it. r²SCAN at 500 eV (PAW, Γ point, dipole correction) then relaxed it for up to 12 steps, towards 0.12 eV/Å. Atoms tagged 0 stayed where the potentials put them, and those tagged 2 moved as one body. The undoped stacks' and crystalline oxides' values were calculated beforehand in the DFT code, with the same PAW files. A threshold shift is the vacuum step of a blank, which is the same stack with a layer of HfO₂, less this stack's.", "check_against_measurements": "This method missed its check: for six elements, differences between mean shifts were 0.32 V off, where 0.25 was allowed and predicting no change gives 0.44. That supports a large change's direction, and not its size. The other quantities are unchecked. No measured shift was compared for Ga. No measured shift was compared for Pa.", "limits": "There is no silicon channel, gate metal or fixed charge, and the layer was put at the interface by hand. The potentials have no explicit long-range electrostatics. PET-MAD's energies favour large dipoles more than r²SCAN's do, so it probably exaggerates differences between layers. The slab's free faces can set its gap. The melt's height is fixed by an assumed volume for each oxide, which the added thickness mostly repeats.", "note": "This is one small glass. Its step scatters from glass to glass by 0.6 to 1.2 V, depending on the layer, so only the mean of many is a prediction. A state's shares are as the DFT code divides it among the atoms, and another division would give other shares.", "zero_of_the_shifts": "The blank only adds HfO₂ to HfO₂, which should shift nothing, yet its vacuum step lies 0.26 ± 0.05 V from that of the stack with no layer, for an unknown cause. So the zero of these shifts is unsure by about that much, and those from the blank were mostly more negative than the measured ones. This layer's mean shift is negative from the blank and positive from the stack with no layer, so the calculation doesn't show which way it moves a threshold.", "threshold_shift_of_all_cells_V": {"mean": -0.136, "standard_error": 0.065, "cells": 128, "mean_from_the_stack_with_no_layer": 0.129}, "r2SCAN": {"vacuum_step_hafnia_less_silica_eV": -1.387, "slab_gap_eV": 3.009, "highest_filled_state_shares": {"O": 0.87, "Si": 0.01, "Hf": 0.0, "Ga": 0.01, "Pa": 0.11}, "lowest_empty_state_shares": {"O": 0.11, "Si": 0.01, "Hf": 0.0, "Ga": 0.0, "Pa": 0.89}, "threshold_shift_V": 0.421, "largest_force_left_eV_per_angstrom": 0.111, "dopants": {"Ga": {"effective_coordination_number": 4.36, "oxygen_bond_angstrom": 1.875, "share_of_its_oxygens_on_Si": 0.22, "share_of_its_oxygens_on_Hf": 0.67}, "Pa": {"effective_coordination_number": 5.12, "oxygen_bond_angstrom": 2.153, "share_of_its_oxygens_on_Si": 0.44, "share_of_its_oxygens_on_Hf": 0.37}}, "Si_O_Si_bridges": 40, "oxygens_on_one_Si": 16, "O_O_bonds": 0}, "HSE06_on_that_structure": {"vacuum_step_hafnia_less_silica_eV": -1.475, "slab_gap_eV": 4.454}, "structure_from_the_learned_potentials": {"cell_angstrom": [10.5, 10.5, 29.0], "elements": "O Si Si Si O O O Si O O O O O O O Si O O Si Si O O Si O O Si O O Si O Si O Si O Si O O O Si O O O O O Si Si O O O Si O O O O Si O O Si O O O O O Si O Si O Si Si Si O O O O Hf O O O Hf Hf O Hf O Hf Hf O O Hf O O O O Hf O O O O Hf Hf O O O Hf O O Hf O O O O Hf O Hf Hf O O Hf Hf Hf O O O O O O O O O Hf O O Hf Hf Hf Hf O O O O Hf O O O O O O O O Ga O Pa Pa O Pa O O O O O O Pa O Pa O O Ga O O Pa O", "tags": "00010101100101010011101101110001011110000001000010010101011110101100010112121211111222221212111212222222112122211212121121221211112122121122211111111111111111111111111111", "positions_angstrom": [[7.743, 0.365, 5.344], [9.655, 6.299, 7.962], [7.18, 1.645, 6.219], [9.588, 7.591, 10.732], [1.966, 5.513, 5.546], [0.365, 2.591, 10.853], [10.245, 7.582, 7.177], [1.82, 9.235, 10.091], [1.399, 0.19, 10.659], [6.762, 8.245, 5.149], [7.498, 1.3, 7.797], [9.445, 0.695, 9.863], [8.402, 5.485, 7.312], [5.349, 0.355, 12.475], [0.429, 5.288, 7.884], [8.12, 0.923, 10.746], [3.124, 0.401, 6.57], [3.268, 7.054, 7.308], [10.388, 9.795, 16.686], [5.274, 1.732, 13.322], [5.824, 4.34, 10.378], [9.973, 4.476, 5.592], [4.316, 4.965, 10.319], [3.853, 5.445, 11.764], [5.882, 6.712, 7.137], [2.648, 5.697, 12.804], [8.374, 8.593, 11.074], [7.014, 10.435, 9.958], [1.796, 0.036, 7.44], [5.55, 1.588, 6.019], [4.544, 6.226, 7.895], [9.593, 6.572, 12.013], [3.195, 3.532, 7.987], [9.197, 6.696, 9.431], [6.812, 3.626, 11.446], [7.676, 2.474, 10.704], [5.698, 8.588, 18.111], [1.057, 1.199, 8.335], [6.973, 10.341, 8.346], [4.412, 6.795, 5.01], [4.245, 4.676, 7.512], [9.366, 8.758, 5.158], [4.045, 2.17, 8.095], [3.149, 4.042, 9.585], [7.913, 9.271, 5.738], [8.308, 4.665, 5.915], [7.144, 5.593, 5.111], [2.264, 9.379, 8.486], [8.035, 0.408, 12.278], [2.872, 6.86, 5.73], [5.365, 10.351, 7.988], [4.584, 6.359, 9.486], [7.734, 9.245, 7.387], [3.066, 8.812, 11.042], [6.051, 6.814, 5.525], [6.307, 1.628, 14.615], [7.751, 3.126, 5.889], [8.271, 6.071, 12.85], [0.543, 8.244, 10.363], [6.573, 0.167, 16.667], [2.201, 7.252, 12.932], [1.903, 3.441, 6.975], [5.787, 3.006, 12.5], [0.908, 4.65, 6.452], [1.377, 4.851, 12.3], [3.066, 8.606, 12.683], [0.64, 10.018, 6.469], [0.274, 8.526, 5.978], [4.538, 0.976, 7.137], [0.472, 1.29, 9.913], [1.712, 7.989, 5.34], [9.158, 0.355, 16.753], [8.2, 9.196, 18.548], [2.198, 5.688, 22.169], [9.843, 2.385, 19.835], [10.171, 2.193, 21.962], [8.752, 7.397, 20.222], [2.199, 9.189, 22.172], [4.654, 2.107, 19.868], [4.76, 5.618, 19.867], [8.865, 0.586, 20.026], [9.962, 5.765, 19.788], [0.42, 9.347, 18.22], [3.665, 9.188, 23.569], [6.329, 0.445, 22.467], [7.444, 2.196, 22.17], [4.917, 5.694, 21.985], [6.329, 7.442, 22.468], [0.278, 4.576, 15.105], [4.96, 0.442, 23.942], [6.336, 5.506, 18.522], [7.775, 3.945, 23.986], [9.759, 9.245, 19.923], [8.904, 6.264, 17.877], [0.839, 5.536, 18.283], [7.442, 9.194, 22.172], [3.469, 5.752, 18.229], [3.665, 2.187, 23.569], [8.922, 2.193, 23.55], [10.214, 7.443, 23.917], [7.773, 0.446, 23.985], [10.17, 5.692, 21.962], [3.664, 5.688, 23.567], [4.916, 9.193, 21.986], [0.818, 7.489, 20.162], [2.011, 0.397, 18.633], [2.517, 7.437, 23.986], [0.873, 0.316, 20.308], [2.517, 3.938, 23.985], [4.96, 7.439, 23.942], [1.085, 0.438, 22.45], [3.119, 5.221, 14.241], [2.14, 7.319, 18.543], [1.085, 3.938, 22.447], [3.544, 0.345, 20.078], [2.516, 0.437, 23.99], [3.595, 5.627, 16.058], [8.922, 5.692, 23.55], [2.073, 3.818, 18.549], [3.55, 7.36, 20.093], [10.215, 3.94, 23.918], [8.73, 4.195, 19.961], [10.212, 0.442, 23.918], [4.96, 3.941, 23.943], [6.061, 7.423, 20.357], [4.918, 2.195, 21.986], [6.095, 0.404, 20.085], [1.933, 6.941, 16.453], [4.619, 9.083, 19.809], [3.066, 9.122, 18.298], [2.199, 2.186, 22.171], [7.349, 7.363, 18.721], [1.084, 7.439, 22.447], [8.92, 9.192, 23.55], [7.438, 0.638, 18.443], [7.444, 5.693, 22.17], [9.007, 2.505, 14.063], [0.77, 3.984, 20.323], [7.775, 7.442, 23.984], [6.329, 3.944, 22.468], [10.17, 9.192, 21.962], [5.19, 4.279, 16.065], [3.538, 3.899, 19.976], [5.851, 2.361, 18.22], [0.763, 2.196, 18.43], [6.994, 9.251, 14.351], [6.012, 3.82, 20.395], [8.345, 2.45, 18.346], [7.168, 3.838, 18.882], [6.949, 6.963, 12.586], [6.475, 8.972, 12.177], [4.504, 2.411, 16.189], [2.675, 3.837, 16.619], [5.243, 9.218, 15.91], [3.926, 2.125, 14.107], [2.552, 9.785, 13.615], [7.944, 4.575, 12.189], [4.841, 7.278, 15.847], [3.262, 2.012, 18.293], [1.247, 2.038, 13.751], [8.275, 0.591, 14.603], [1.282, 0.066, 16.286], [10.282, 6.264, 15.943], [9.97, 8.36, 16.036], [8.708, 6.064, 14.395], [1.369, 0.354, 14.416], [3.948, 0.355, 16.198], [4.628, 8.35, 13.09], [0.04, 3.415, 12.956], [10.098, 10.289, 14.215]]}, "structure_after_r2SCAN": {"cell_angstrom": [10.5, 10.5, 29.0], "elements": "O Si Si Si O O O Si O O O O O O O Si O O Si Si O O Si O O Si O O Si O Si O Si O Si O O O Si O O O O O Si Si O O O Si O O O O Si O O Si O O O O O Si O Si O Si Si Si O O O O Hf O O O Hf Hf O Hf O Hf Hf O O Hf O O O O Hf O O O O Hf Hf O O O Hf O O Hf O O O O Hf O Hf Hf O O Hf Hf Hf O O O O O O O O O Hf O O Hf Hf Hf Hf O O O O Hf O O O O O O O O Ga O Pa Pa O Pa O O O O O O Pa O Pa O O Ga O O Pa O", "tags": "00010101100101010011101101110001011110000001000010010101011110101100010112121211111222221212111212222222112122211212121121221211112122121122211111111111111111111111111111", "positions_angstrom": [[7.743, 0.365, 5.344], [9.655, 6.299, 7.962], [7.18, 1.645, 6.219], [9.754, 7.445, 10.732], [1.966, 5.513, 5.546], [0.355, 2.418, 10.874], [10.245, 7.582, 7.177], [1.928, 9.128, 10.082], [1.516, 0.08, 10.663], [6.762, 8.245, 5.149], [7.498, 1.3, 7.797], [9.552, 0.433, 9.874], [8.402, 5.485, 7.312], [5.48, 0.025, 12.293], [0.429, 5.288, 7.884], [8.222, 0.684, 10.737], [3.124, 0.401, 6.57], [3.268, 7.054, 7.308], [10.651, 9.151, 16.521], [5.433, 1.388, 13.159], [5.915, 4.128, 10.232], [9.973, 4.476, 5.592], [4.431, 4.818, 10.245], [4.068, 5.2, 11.738], [5.882, 6.712, 7.137], [2.838, 5.388, 12.75], [8.599, 8.466, 11.193], [7.112, 10.213, 9.939], [1.796, 0.036, 7.44], [5.55, 1.588, 6.019], [4.544, 6.226, 7.895], [9.78, 6.29, 11.876], [3.195, 3.532, 7.987], [9.186, 6.696, 9.416], [6.885, 3.368, 11.291], [7.746, 2.213, 10.561], [6.041, 7.998, 17.955], [1.057, 1.199, 8.335], [6.973, 10.341, 8.346], [4.412, 6.795, 5.01], [4.245, 4.676, 7.512], [9.366, 8.758, 5.158], [4.045, 2.17, 8.095], [3.159, 3.998, 9.581], [7.913, 9.271, 5.738], [8.308, 4.665, 5.915], [7.144, 5.593, 5.111], [2.264, 9.379, 8.486], [8.121, 0.216, 12.28], [2.872, 6.86, 5.73], [5.365, 10.351, 7.988], [4.66, 6.268, 9.491], [7.734, 9.245, 7.387], [3.2, 8.612, 10.956], [6.051, 6.814, 5.525], [6.493, 1.261, 14.435], [7.751, 3.126, 5.889], [8.497, 5.708, 12.715], [0.693, 8.089, 10.354], [6.809, -0.363, 16.45], [2.391, 6.942, 12.827], [1.903, 3.441, 6.975], [5.871, 2.702, 12.342], [0.908, 4.65, 6.452], [1.546, 4.531, 12.331], [3.245, 8.301, 12.577], [0.64, 10.018, 6.469], [0.274, 8.526, 5.978], [4.538, 0.976, 7.137], [0.53, 1.14, 9.92], [1.712, 7.989, 5.34], [9.398, -0.327, 16.684], [8.526, 8.471, 18.386], [2.501, 4.95, 21.995], [10.136, 1.666, 19.659], [10.474, 1.454, 21.788], [9.041, 6.664, 20.061], [2.502, 8.45, 21.998], [4.941, 1.389, 19.714], [5.06, 4.908, 19.711], [9.17, -0.131, 19.839], [10.268, 5.045, 19.638], [0.725, 8.623, 18.024], [3.968, 8.449, 23.395], [6.632, -0.294, 22.293], [7.747, 1.457, 21.996], [5.22, 4.955, 21.811], [6.632, 6.704, 22.294], [0.68, 3.996, 15.087], [5.263, -0.297, 23.768], [6.65, 4.802, 18.378], [8.078, 3.206, 23.812], [10.075, 8.526, 19.754], [9.212, 5.601, 17.704], [1.131, 4.833, 18.108], [7.745, 8.455, 21.998], [3.767, 5.066, 18.096], [3.968, 1.448, 23.395], [9.224, 1.454, 23.376], [10.517, 6.704, 23.743], [8.076, -0.293, 23.811], [10.473, 4.953, 21.788], [3.966, 4.949, 23.393], [5.219, 8.454, 21.812], [1.108, 6.774, 20.0], [2.311, -0.309, 18.443], [2.82, 6.698, 23.811], [1.176, -0.436, 20.121], [2.82, 3.199, 23.811], [5.263, 6.7, 23.768], [1.388, -0.301, 22.276], [3.38, 4.878, 14.146], [2.452, 6.642, 18.414], [1.388, 3.199, 22.273], [3.824, -0.36, 19.911], [2.819, -0.302, 23.816], [3.961, 4.967, 15.956], [9.224, 4.953, 23.376], [2.372, 3.109, 18.373], [3.857, 6.666, 19.946], [10.518, 3.201, 23.744], [9.029, 3.482, 19.777], [10.515, -0.296, 23.744], [5.263, 3.202, 23.769], [6.354, 6.712, 20.176], [5.22, 1.456, 21.812], [6.384, -0.318, 19.926], [2.239, 6.311, 16.358], [4.922, 8.399, 19.654], [3.4, 8.424, 18.114], [2.502, 1.448, 21.997], [7.645, 6.667, 18.576], [1.387, 6.7, 22.273], [9.223, 8.453, 23.376], [7.736, -0.106, 18.26], [7.746, 4.954, 21.996], [9.187, 2.119, 14.089], [1.071, 3.267, 20.143], [8.078, 6.704, 23.81], [6.632, 3.205, 22.294], [10.473, 8.454, 21.788], [5.508, 3.635, 15.943], [3.834, 3.185, 19.799], [6.139, 1.689, 18.082], [1.062, 1.489, 18.268], [7.152, 8.926, 14.167], [6.311, 3.102, 20.232], [8.628, 1.732, 18.178], [7.455, 3.118, 18.72], [7.218, 6.682, 12.608], [6.654, 8.678, 12.103], [4.819, 1.747, 16.084], [3.043, 3.15, 16.458], [5.469, 8.556, 15.787], [4.114, 1.678, 14.041], [2.692, 9.465, 13.479], [8.046, 4.277, 12.016], [5.244, 6.593, 15.774], [3.568, 1.3, 18.104], [1.357, 1.647, 13.615], [8.455, 0.238, 14.583], [1.51, -0.503, 16.152], [10.592, 5.655, 15.899], [10.267, 7.74, 15.809], [9.15, 5.375, 14.16], [1.506, -0.018, 14.297], [4.222, -0.351, 15.975], [4.794, 8.027, 13.045], [0.176, 3.129, 12.987], [10.237, 9.89, 14.146]]}, "run_times": ["melt and quench of 2 cells with the learned potential PET-MAD, 64 runs (170 atoms): 2,707 to 6,638 s each on 4 vCPUs (AMD EPYC, Intel Xeon).", "r²SCAN relaxation, 128 runs (170 atoms): 291 to 1,567 s each on 16 vCPUs (AMD EPYC, Intel Xeon).", "HSE06 single point, 4 runs (170 atoms): 476 to 1,054 s each on 16 vCPUs (AMD EPYC, Intel Xeon)."]}